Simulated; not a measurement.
{"formula": "Ca2AuZn2As3", "space_group": "P6_3/mmc", "property": "optical response and colour of a metal", "method": {"name": "r²SCAN", "program": "dft", "known_error": "In our tests on 21 metals, its reflectance near 633 nm missed the measured one by 4 percentage points in the median, but by 19 to 28 in copper, TiN and AuAl₂, and in an earlier test by 38 in VN."}, "notes": ["The spectrum is that of independent particles, without local fields or spin–orbit coupling. The free electrons' damping isn't calculated, but taken as 0.1 eV. The transitions between bands are smeared by 0.1 eV, and their lifetimes, which would smooth peaks and dips, are left out.", "A reflectance is a flat surface's at normal incidence, and the colour is that of its mirror reflection in daylight. They and ε are means over polarisations. The film is free-standing and has that mean ε, and the sunlight is AM1.5G. The sphere is far smaller than the wavelength, and a value for a range is a mean over photon energy."], "caution": "Some of these results are doubtful; see the notes after them.", "structure": {"cell": {"a": 4.289, "c": 21.811}, "sites": [["Ca", "4e", 0, 0, 0.1572], ["Au", "2c", "1/3", "2/3", 0.25], ["Zn", "4f", "1/3", "2/3", 0.5422], ["As", "2d", "1/3", "2/3", 0.75], ["As", "4f", "1/3", "2/3", 0.0754]], "relaxed_in": "r²SCAN", "starting_structure": "a calculated one, made by putting other elements into a structure from the Materials Project or the Crystallography Open Database and relaxing it with the learned potential PET-OMat"}, "values": {"unscreened_plasma_energy_of_free_electrons_eV": null, "polarisation_of_plasmon_and_onset": "none, as they are those of the mean ε", "lowest_plasmon_eV": null, "interband_onset_eV": null, "reflectance_percent": {"450 nm": 45, "550 nm": 43, "633 nm": 37, "650 nm": 36}, "permittivity_at_633_nm": {"ε1": 16, "ε2": 2.9}, "interband_ε2": {"0.5 eV": 9.1, "0.75 eV": 5.0, "1 eV": 3.2, "1.25 eV": 2.8, "1.5 eV": 2.6, "2 eV": 3.1, "3 eV": 16, "5 eV": 8.5}, "colour_CIELAB": {"L*": 71, "a*": -4, "b*": -4, "C*": 6}, "sunlight_absorbed_by_an_opaque_piece_percent": 64, "daylight_through_a_10_nm_film_percent": 36, "width_of_hyperbolic_range_eV": 0.0, "absorption_of_a_small_sphere_in_water_um2_per_um3": {"400 to 700 nm": 5.8, "700 to 1350 nm": 1.7}, "mean_interband_ε2_from_800_to_2500_nm": 4.2}, "ground_state": {"method": "r²SCAN", "program": "dft", "energy_above_hull_meV_per_atom": 23, "magnetic_order": "none"}, "notes_on_the_results": {"notes": ["In this method it is a semimetal, whose few free carriers depend on how the Fermi level is smeared. Their plasma energy comes out about 1.2 eV (1.4 across c and 0.1 along c), which is too rough to count as a value, and the plasmon gets none either.", "Up to 8 eV, the mean ε₂ of the transitions between bands has local peaks of 19 at 2.9 eV and 22 at 3.6 eV. It is already over 1 at 0.3 eV, the lowest energy that is looked at, so no onset is given.", "The absorption of a small sphere of it in water has no strong, clear peak between 0.5 and 5 eV, but rises to 56 μm² per μm³ by 5 eV. The sphere's plasmon needs ε₁ near −3.5 and a small ε₂.", "From 4.26 eV to 5.73 eV, ε₁ is negative for one polarisation and positive for another, and that is the widest of several such stretches. But to count as hyperbolic it has to be larger in size than ε₂ in both, and no such range is 0.05 eV wide. Within that stretch it comes nearest at 5.60 eV, where ε is −3.2 + 7.7i across c and 5.2 + 12i along c.", "The remaining notes are on the crystal's structure and ground state.", "The ground state's bands, in r²SCAN, touch or overlap only slightly, and that functional can close a real gap."]}, "run_times": {"this_property": ["r²SCAN single point with independent-particle optics (16 atoms, 200 k-points, 227 bands, k·p interpolation between the k-points): 4.8 min on 4 vCPUs (AMD EPYC)."]}}